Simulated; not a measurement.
{"formula": "LiPaBr5", "space_group": "C2/c", "property": "relaxed structure and formation energy", "method": {"name": "r²SCAN+rVV10", "program": "dft", "known_error": "On compounds of Pa to Cm in our tests, with or without rVV10, it missed over 50 measured formation enthalpies by 0.07 to 0.08 eV per atom and 147 volumes by 2.2% on average. Its competing phases and elements may have used any of our builds. Put on one zero, their energies agreed within 0.13 meV per atom in nine of ten, but about one magnetic run in fifty ended in another state."}, "notes": ["The values with spin–orbit coupling rest on a further run, with no atom moved and the spins started along c. All the others leave it out. With Pa to Cm we haven't tested the coupling's effect on the formation energy against measurement, and it can differ much between functionals and between programs.", "The hull is built from a list of measured and predicted phases of these elements, in the same method. Most of those were relaxed by a learned potential and then loosely by DFT, which in a few left the potential's cell as it was.", "In our tests the cohesive energies of Th to Cm missed by up to 1 eV per atom.", "A label such as Br1 counts that element's sites, in the structure's order.", "The formation energy is relative to bcc Li, tetragonal Pa and solid Br₂.", "Our list of phases has no other structure of this formula, so none was compared.", "Few compounds of Pa have been made, so a missing competing phase is likelier than usual.", "A partly filled 5f shell has several states in r²SCAN, and a calculation can end in one that is up to 0.1 eV per atom above the lowest, with another gap and another ranking of the magnetic orders.", "The moments on protactinium are the spins alone, without the orbital moment, which opposes the spin and is usually as large or larger. The real moments on protactinium, and their order, may be quite different, or they may vanish.", "Protactinium has no stable isotope, so this crystal is radioactive.", "With spin–orbit coupling a gap in r²SCAN+rVV10 is usually too narrow, so it needn't be nearer the real one than the gap without.", "r²SCAN+rVV10 can choose the wrong magnetic order, or give one to a crystal that really has none."], "structure": {"cell": {"a": 10.777, "b": 9.48, "c": 10.776, "beta": 117.74}, "sites": [["Li", "4e", 0, 0.1416, 0.25], ["Pa", "4c", 0.25, 0.25, 0], ["Br", "4e", 0, 0.6734, 0.25], ["Br", "8f", 0.1153, 0.3163, 0.1567], ["Br", "8f", 0.1713, 0.0309, 0.4786]], "relaxed_in": "r²SCAN+rVV10", "before_relaxation": {"source": "a calculated one from the Alexandria database", "space_group": "C2/c", "cell": {"a": 11.044, "b": 10.601, "c": 10.748, "beta": 118.73}, "sites": [["Li", "4e", 0, 0.1307, 0.25], ["Pa", "4c", 0.25, 0.25, 0], ["Br", "4e", 0, 0.669, 0.25], ["Br", "8f", 0.1222, 0.2898, 0.1651], ["Br", "8f", 0.1699, 0.0018, 0.4638]]}}, "values": {"formation_energy_eV_per_atom": -1.638, "energy_above_hull_meV_per_atom": 70, "cohesive_energy_eV_per_atom": 3.91, "band_gap_eV": 1.13, "gap_is_direct": true, "least_direct_gap_eV": 1.13, "density_g_per_cm3": 4.35, "volume_Å3_per_atom": 34.8, "magnetic_order": "antiferromagnetic", "kind_of_order_is_decided_in_this_method": true, "net_moment_μB_per_formula_unit": 0.0, "formation_energy_with_spin_orbit_eV_per_atom": -1.633, "band_gap_with_spin_orbit_eV": 0.89, "dimensions_of_bonding": 3, "is_polar": false, "nearest_neighbours_Å": {"Li–Br": 2.52, "Pa–Br": 2.76}, "neighbours": {"Li": "4 Br (2 at 2.52 and 2 at 2.54 Å) [LiBr₄, with angles of 99, 113 and 131°]", "Pa": "6 Br (2 at 2.76, 2 at 2.77 and 2 at 2.88 Å) [PaBr₆ octahedron]", "Br1": "2 Pa at 2.88 Å (151° apart)", "Br2": "1 Li at 2.54 Å and 1 Pa at 2.76 Å", "Br3": "1 Li at 2.52 Å and 1 Pa at 2.77 Å"}, "lowest_mixture_of_other_formulas": [{"formula": "Li2PaBr6", "space_group": "P-31c", "share_of_atoms": 0.643, "formation_energy_eV_per_atom": -1.72, "structure_is_by_analogy": true}, {"formula": "PaBr4", "space_group": "I4_1/a", "share_of_atoms": 0.357, "formation_energy_eV_per_atom": -1.688, "structure_is_by_analogy": true}], "energy_above_that_mixture_meV_per_atom": 70}, "notes_on_the_results": {"notes": ["DFT reaches this structure both by itself and after a learned potential has taken the relaxation's first steps. No distortion of lower symmetry was looked for, except any that an order of spins or orbitals brings, so the crystal may be unstable against one.", "The lowest orders that were compared lie within 1 meV per magnetic atom of each other, so in this method the crystal would order only below about 10 K, if at all, unless other pairs of spins couple more strongly.", "Through its 4 Br, Li shares corners with 4 Pa. Through its 6 Br, Pa shares corners with 4 Li and 2 Pa (Pa–Br–Pa 151°).", "The PaBr₄ in the mixture lies 4 meV per atom below a measured form, which is in space group I4_1/amd (COD 1527192).", "The band gap is direct, at the zone-boundary point k = (1, 0, −0.5). The valence bands are as high at the zone-boundary point k = (0, 0, 0.5), to within 0.01 eV. r²SCAN puts the filled 5f levels of protactinium too high and the empty ones too low, so the real gap may be much wider than r²SCAN's, as it was by 1.5 to 2 eV in our tests of three dioxides. Here k is in the reciprocal axes of the conventional cell."]}, "run_times": {"relaxation_and_ground_state": ["The learned potential PET-MAD, first guess at the structure, which DFT may not use (14 atoms): 14 s on 4 vCPUs (AMD EPYC).", "r²SCAN+rVV10 single point, 20 runs (spin-polarised): from 9 s (14 atoms, 36 k-points, light settings) to 57 s (28 atoms, 36 k-points, light settings) on 16 vCPUs (Intel Xeon), summing to 7.9 min.", "r²SCAN+rVV10 single point, 2 runs (14 atoms): 28 s (36 k-points, light settings) and 34 s (18 k-points, spin-polarised) on 4 vCPUs (Intel Xeon).", "r²SCAN+rVV10 relaxation, 3 runs (14 atoms, spin-polarised): from 10 s (12 k-points, 2 steps) to 29 s (45 k-points, 7 steps) on 16 vCPUs (Intel Xeon), summing to 62 s.", "r²SCAN+rVV10 single point with band energies, 3 runs (14 atoms, spin-polarised): from 14 s (16 k-points, bands at 13 k-points) to 36 s (98 k-points, bands at 69 k-points) on 16 vCPUs (Intel Xeon), summing to 77 s.", "r²SCAN+rVV10+SOC single point with band energies, 2 runs (14 atoms, 16 k-points): 26 s (bands at 13 k-points) and 34 s (with a search for the band edges over many further k-points) on 16 vCPUs (Intel Xeon).", "Together these used 3.1 vCPU-hours."]}}